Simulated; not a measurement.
{"formula": "La2Cu3Ga5", "space_group": "P-4m2", "property": "Bader charges", "method": {"name": "r²SCAN, with Bader's analysis of the density", "program": "our DFT code", "known_error": "In our tests on over 100 crystals, our DFT code's and VASP's mean charges of an element differed by 0.01 e in the median, and by about 0.3 e at most, in perchlorates, where our DFT code's match a calculation with all the electrons."}, "notes": ["Sites are numbered by element in the order of the structure's list, and are given only where an element's atoms differ by 0.05 e or more.", "A Bader charge is not an oxidation state: in a salt it's usually smaller, and in an alloy it also counts how the atoms share the space.", "Our own script averages the atoms' charges, and gives any maximum of the density on a bond between two like atoms of a non-metal or metalloid to those atoms.", "Electrons between the atoms, as in an electride, count as an atom's unless the density has a maximum there."], "values": {"mean_charges_e": {"La": 1.5, "Cu": -0.41, "Ga": -0.35}, "charges_of_unlike_sites_e": {"Cu1": -0.43, "Cu2": -0.42, "Cu3": -0.37, "Ga1": -0.22, "Ga2": -0.45, "Ga3": -0.33}, "mean_basin_volumes_Å3": {"La": 22.3, "Cu": 16.4, "Ga": 18.7}}, "structure": {"cell": {"a": 4.284, "c": 10.22}, "sites": [["La", "2g", 0, 0.5, 0.2438], ["Cu", "1a", 0, 0, 0], ["Cu", "1b", 0.5, 0.5, 0], ["Cu", "1c", 0.5, 0.5, 0.5], ["Ga", "1d", 0, 0, 0.5], ["Ga", "2g", 0, 0.5, 0.6339], ["Ga", "2g", 0, 0.5, 0.8833]], "relaxed_in": "r²SCAN", "starting_structure": "a calculated one from the Materials Project"}, "ground_state": {"method": "r²SCAN", "program": "our DFT code", "energy_above_hull_meV_per_atom": 18, "magnetic_order": "none"}, "notes_on_the_results": {"notes": ["The remaining notes are on the crystal's structure and ground state.", "Another structure of this formula, one from Alexandria in space group Ibam, lies 18 meV per atom below the crystal."]}, "run_times": {"this_property": ["Our DFT code, r²SCAN single point with Bader charges (10 atoms, 486 k-points): 56 s on 4 vCPUs (AMD EPYC)."]}}